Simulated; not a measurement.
{"formula": "LiIn2CrF6", "space_group": "Fm-3m", "property": "magnetic ordering temperature, exchange couplings and magnons", "method": {"name": "r²SCAN+U (U = 1 eV on Cr) fit to collinear orders' energies, with a classical Monte Carlo", "program": "The DFT code and UppASD 6.0.2", "known_error": "On oxides and fluorides with a U it was mostly too low, and came within a quarter of the measured ordering temperature for 7 of 9 in our first test but only 1 of 11 in a second, where it gave 0.1 to 2 times the measured one, and it was far too high for a ferromagnetic iodide."}, "notes": ["These values belong to the calculated collinear order, which may well not be the real one, and another order would have others.", "The couplings are from the energies of collinear orders, with the relaxed crystal held. 10 runs were made, in cells of up to 40 atoms. The k-meshes have 16 to 36 points.", "The model leaves out anisotropy, which can hold a collinear order against a small gain.", "The Curie–Weiss temperature is much rougher than an ordering temperature, and can have the wrong sign where couplings compete.", "A coupling's neighbours are the number of such pairs that an atom of its first site has, on average.", "With the same couplings, quantum spins S would have mean-field and Curie–Weiss temperatures (S + 1)/S times as large as these classical ones.", "With a U the couplings and magnons may still be too strong. Classical spins order too low, which can hide that in the temperature.", "The remaining notes are on the crystal's structure and ground state.", "In our tests on five chlorides and bromides, the gap in r²SCAN with a U was up to 1.5 eV too narrow. We have tested no fluoride, whose gap may be several eV too narrow.", "r²SCAN+U can choose the wrong magnetic order, or give one to a crystal that really has none."], "caution": "Some of these results are doubtful; see the notes after them.", "structure": {"cell": {"a": 8.195}, "sites": [["Li", "4a", 0, 0, 0], ["In", "8c", 0.25, 0.25, 0.25], ["Cr", "4b", 0.5, 0.5, 0.5], ["F", "24e", 0.2641, 0, 0]], "relaxed_in": "r²SCAN+U (U = 1 eV on Cr)", "starting_structure": "a calculated one from the Alexandria database"}, "values": {"curie_temperature_K": null, "mean_field_temperature_K": null, "curie_weiss_temperature_K": -1.3, "model_keeps_the_order": false, "magnon_bandwidth_meV": null, "mean_spins_with_what_they_induce_μB": {"Cr": 3.0}, "chief_couplings": [{"pair": "Cr–Cr", "distance_Å": 5.79, "neighbours": 12, "J_meV": -0.03}, {"pair": "Cr–Cr", "distance_Å": 8.2, "neighbours": 6, "J_meV": 0.0}]}, "ground_state": {"method": "r²SCAN+U", "program": "dft", "energy_above_hull_meV_per_atom": 61, "magnetic_order": "ferromagnetic", "kind_of_order_is_decided_in_this_method": false}, "notes_on_the_results": {"notes": ["They are fitted to E = −Σ J e·e over pairs of unit vectors, so a positive J favours parallel spins. There are 2 couplings, out to 8.2 Å, which take in those of longer bonds. The fit misses the energies by 0.00 meV per spin, where those energies span 0.22 meV per spin. One of the orders lies 0.22 meV per spin below the calculated order.", "All of one atom's couplings add up to: Cr −0.33 meV.", "Cooled in UppASD, the model ends in another collinear order, 0.22 meV per spin below this order. In that state the Cr–Cr pairs at 5.79 Å that are parallel in this order have a mean cosine of −0.33, and the Cr–Cr pairs at 8.20 Å that are parallel in this order have a mean cosine of +0.33.", "In a classical Monte Carlo (UppASD) the cooled state orders at 0.15 K, against 0.41 K in mean field. Since that state isn't the collinear order that was calculated, neither of its temperatures is given as a value.", "The remaining notes are on the crystal's structure and ground state.", "The magnetic order is undecided, since the lowest states are too close to rank with confidence.", "The gap depends on the order: in r²SCAN+U and on the same k-points, another state, with opposed spins and no net moment, has a gap that is 0.15 eV wider."]}, "run_times": {"this_property": ["r²SCAN+U single point, 8 runs (spin-polarised): from 15 s (20 atoms, 32 k-points) to 2.2 min (40 atoms, 16 k-points) on 4 vCPUs (Intel Xeon), summing to 5.5 min.", "r²SCAN+U single point, 2 runs (40 atoms, 16 k-points, spin-polarised): 17 to 20 s each on 16 vCPUs (Intel Xeon).", "UppASD, classical Heisenberg Monte Carlo temperature scan with the model's ground state (1 spin and 9 couplings per cell, supercells of some thousands of spins): 32 s on 16 vCPUs (AMD EPYC).", "Together these used 41 vCPU-minutes."]}}